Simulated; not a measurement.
{"formula": "CoPt2Zn", "space_group": "Cmmm", "property": "Bader charges", "method": {"name": "r²SCAN, with Bader's analysis of the density", "program": "our DFT code", "known_error": "In our tests on over 100 crystals, our DFT code's and VASP's mean charges of an element differed by 0.01 e in the median, and by about 0.3 e at most, in perchlorates, where our DFT code's match a calculation with all the electrons."}, "notes": ["A Bader charge is not an oxidation state: in a salt it's usually smaller, and in an alloy it also counts how the atoms share the space.", "Our own script averages the atoms' charges, and gives any maximum of the density on a bond between two like atoms of a non-metal or metalloid to those atoms.", "Electrons between the atoms, as in an electride, count as an atom's unless the density has a maximum there.", "The values leave out spin–orbit coupling.", "The remaining notes are on the crystal's structure and ground state.", "r²SCAN puts the magnetic metals Cr, Fe and Co too low in energy beside many of their compounds, so one that has been made can seem unstable, most of all where that element is among its competing phases.", "r²SCAN can give a metal moments that are too large, or that the real one lacks, and can choose the wrong order."], "structure": {"cell": {"a": 5.588, "b": 7.115, "c": 2.78}, "sites": [["Co", "2a", 0, 0, 0], ["Pt", "4f", 0.25, 0.25, 0.5], ["Zn", "2b", 0.5, 0, 0]], "relaxed_in": "r²SCAN", "starting_structure": "a calculated one from the Alexandria database"}, "values": {"mean_charges_e": {"Co": 0.6, "Pt": -0.64, "Zn": 0.68}, "mean_basin_volumes_Å3": {"Co": 10.2, "Pt": 17.6, "Zn": 9.8}}, "ground_state": {"method": "r²SCAN", "program": "our DFT code", "energy_above_hull_meV_per_atom": 24, "magnetic_order": "antiferromagnetic"}, "run_times": {"this_property": ["Our DFT code, r²SCAN single point with Bader charges (8 atoms, 780 k-points, spin-polarised): 43 s on 16 vCPUs (Intel Xeon)."]}}